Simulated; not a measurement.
{"title": "HF breaking the Si–O back bond of (*O)₄Si, with NH₃ as the proton's relay, on bare α-quartz SiO₂(0001), closed by siloxane bridges", "sort": "cleavage of a back bond", "process": "chemical etching, by neutral molecules or atoms in a vacuum, with no ions, light or solvent", "equation": "(*O)₄Si + HF(g) + NH₃(g) → (*O)₃SiF + *OH + NH₃(g)", "notation": "A star marks an atom that is bound to the rest of the solid, a dot a dangling bond, and (g) one molecule or atom in the gas.", "surface": "bare α-quartz SiO₂(0001), closed by siloxane bridges.", "molecules": ["HF, hydrogen fluoride", "NH₃, ammonia"], "series": [{"series": "A molecule breaks one of a surface atom's bonds (the etchant: HF; the surface: bare α-quartz SiO₂(0001), closed by siloxane bridges; the site: 1; the bond: to *O (a back bond); the atom's end groups: none; the atom's bonds to the solid: 4)", "what_changes": "the proton's relay", "here": "NH₃"}, {"series": "A molecule breaks one of a surface atom's bonds (the etchant: HF; the proton's relay: NH₃; the surface: bare α-quartz SiO₂(0001), closed by siloxane bridges; the site: 1; the atom's end groups at first: none; the kind of bond: one to the solid; the earlier steps' gas: HF)", "what_changes": "the number of earlier steps on that atom", "here": "0, (*O)₄Si, bond to *O (a back bond)"}], "method": {"slab": "The slab was cut from the bulk crystal, with five planes of Si. Its lowest layers are held at the bulk's places, and their cut bonds are capped with OH. Its top was annealed with the learned potential PET-MAD-S 1.6, and r²SCAN+rVV10 then chose among several forms. For this record DFT relaxed all but the 56 held atoms of the slab's 126 (Si₃₅H₁₄O₇₇), in a periodic cell of 12.88 by 12.88 Å at 120° (1.44 nm²) that is 25 Å high. The cell's sides and the held atoms' places were set beforehand, with our DFT code, another plane-wave PAW code.", "dft": "Plane-wave PAW DFT in VASP 6.6.1, with a cutoff of 500 eV, the Γ point alone, Gaussian smearing of 0.01 eV and a dipole correction. Each gas is one molecule in a box, at the same cutoff. The PAW datasets are VASP's F_GW_new, H_GW, N_GW_new, O_GW_new and Si, whose projectors are applied in real space on slabs. Structures were converged on r²SCAN+rVV10's own forces, to 0.03 eV/Å unless a doubt says otherwise, by our optimiser, in which a learned potential only chooses the next point. Each energy is then a single point from a fresh start, with its total moment held at a whole number. Where a closed shell on a slab had orbitals that polarise easily, or a narrow gap, a start with opposed moments was tried too, and a triplet if that won, if the gap was narrow or, in r²SCAN+rVV10, if one atom had filled and empty levels close together. A molecule with a small gap was tried at other total moments. Other methods began from r²SCAN+rVV10's moments, and on a slab kept an open shell's total. The lowest state is given, and that search can miss a lower one. The values in HSE06-D3(BJ), rev-vdW-DF2 and RPBE are such single points on r²SCAN+rVV10's structures, and not those methods' own minima or saddles. RPBE has no dispersion term, so can put a state that dispersion binds, as it does a large adsorbed molecule, far too high. Short launches in RPBE start each run, seed its spins, and print the charges of r²SCAN+rVV10's orbitals, which they then hold still. Their energies and forces, of which VASP can warn, aren't used. HSE06's exact exchange is on VASP's coarser grid (PRECFOCK = Fast), which by an estimate puts about 1% of such cases off by 0.02 to 0.05 eV, or over 10% of a small value.", "search": "Paths were searched with the potential PET-MAD (PET-MAD-S 1.6, learned from r²SCAN without spin), with D3(BJ) added. From 4 choices of reacting atoms it relaxed 172 poses with the bonds half made, tried to climb from 25 of them to saddles, and drove the bonds from 16 other starts, and found 17 paths, repeats included. 5 of the lowest paths were then tried in DFT. The record gives one that runs downhill from the gas if there is one, and otherwise the lowest, preferring those without side reactions. Each saddle has a negative curvature in DFT, and was followed down on both sides. A lower path, or another reaction altogether, may exist. Any barrier between the gas and the path's start wasn't searched for in DFT. Beside those counts, a second search from 31 new starts, with another learned potential, offered DFT two further paths. The lowest product was also sought by a second search, from new starts. Adsorbed forms were then sought again, by 234 relaxations on PET-MAD, this time also keeping those in which a proton passes to a base. DFT relaxed none of the new forms.", "clusters": "A value “on a cluster” is the slab's in HSE06-D3(BJ), plus the named method's less HSE06-D3(BJ)'s on H10FNO4Si2, which is cut from each structure around the reacting atoms, with H on its 6 cut bonds. A gas is its own cluster. Those runs are PySCF's, all-electron and scalar-relativistic (X2C), with density fitting and no counterpoise correction. The functionals are in x2c-TZVPPall with added diffuse functions, and the VV10 and rVV10 terms are evaluated on densities that were converged without them. CCSD(T) is on restricted Hartree–Fock orbitals in x2c-TZVPPall, with a frozen core, and without the empty natural orbitals that MP2 and HSE06 hardly fill. MP2 adds those orbitals and the step to x2c-QZVPPall with diffuse functions, without extrapolating. Whatever the cluster leaves out, such as most of a molecule's binding by dispersion, stays the hybrid's. In six steps of deposition, ωB97M-V's values on a cluster lay a mean 0.07 eV (6%) from its values on the whole slab in our DFT code, mostly binding more, and 0.19 eV (25%) for one adsorption.", "zero_point_terms": "They are harmonic, from the vibrations of 12 atoms at and around the reacting bonds, with all the others held. DFT's are from central differences of 0.03 Å, which soften the turning of an X–H, so that a free H₂'s or HF's reads up to about 200i cm⁻¹. "}, "known_errors": ["Where 17 saddles from the same search were set against experiments, mostly for small molecules on silicon and metals, r²SCAN+rVV10's energy from the gas was off by 0.38 eV on average (70% of their mean size), and too low in 16. Against seven measured activation energies of eliminations from silanes, halodisilanes and germanes in the gas, r²SCAN+rVV10 with zero-point terms was off by 0.18 eV on average (8%), and missed our mark on the changes between like reactions (0.28 eV off, or about 100% of their mean size). On those molecules ωB97M-V (7%) and CCSD(T) (5%) met our marks. The highest step of one atom's removal didn't predict the measured activation energies of eight whole etches of Si and SiO₂, and missed our mark. Three of those, all by halogens or their atoms, had a stage for which no path to a stable product was found, and the other five were off by 0.8 eV on average (about 80%). These checks, and any counts of repeated searches, are from calculations in our DFT code, another code. The quickest 26 of 28 steps that were searched afresh in both codes had the same sort of outcome, though in one a search found only a part of the path. Their r²SCAN+rVV10 barriers and other energies differed by a mean 0.018 eV (under 2%), and by at most 0.05 eV but for two reaction energies (0.13 and 0.28 eV), whose searches probably found different products. The other 2 weren't compared.", "In a random 44 steps with a whole barrier, a harder search from another seed moved that by a mean 0.04 eV (3%), and lowered no highest saddle by over 0.05 eV, but in two it found only a barrier 0.3 or 0.5 eV (5 or 48%) higher. Of eight with a partial or stray path, it lowered one by 1.05 eV (75% of those barriers' mean). Of 11 with no barrier, it gave a saddle in one. ", "Energies are electronic ones, extrapolated to no smearing, with no zero-point, thermal or entropy terms and no spin–orbit coupling. They hold for this slab and coverage, and the slab's size wasn't varied for this case.", "A lower adsorbed form may still lie nearby. "], "reacting_bonds": {"mechanism_searched": "The reacting Si atom gains F, and the O atom from which it parts gains H. The proton goes by way of NH₃, which takes it and gives up one of its own.", "site_and_mechanism": "by a relay", "bonds_to_form": ["Si64–F127", "N129–H128", "O83–H130"], "bonds_to_break": ["F127–H128", "N129–H130", "Si64–O83"]}, "outcome": "One saddle was found on the path. After that the atoms had to be dragged into the product's bonding, and fell out of it when they were let go, so the path's end is no minimum. The path's end lies 1.42 eV above the saddle, so the whole step needs more than its barrier. The step's largest rise is from the path's start to the products apart.", "values": [{"quantity": "barrier, for a part of the step", "definition": "The energy of the saddle less that of the path's start.", "eV": {"r²SCAN+rVV10": 0.11, "CCSD(T) on a cluster": 0.27, "HSE06-D3(BJ)": 0.2, "rev-vdW-DF2": 0.11, "RPBE": 0.36, "ωB97M-V on a cluster": 0.19}, "agreement": "The slab's 3 methods with dispersion span 0.09 eV, or 82% of r²SCAN+rVV10's value.", "zero_point_term_to_add_eV": {"r²SCAN+rVV10": -0.01}}, {"quantity": "saddle's energy from the gas, for a part of the step", "definition": "The energy of the saddle less that of the reactants apart. It's negative where the saddle lies below the gas's level.", "eV": {"r²SCAN+rVV10": -0.87, "CCSD(T) on a cluster": -0.56, "HSE06-D3(BJ)": -0.71, "rev-vdW-DF2": -0.81, "RPBE": -0.06, "ωB97M-V on a cluster": -0.7}, "agreement": "The slab's 3 methods with dispersion agree on the sign, and span 0.16 eV, or 18% of r²SCAN+rVV10's value. RPBE, without dispersion, has the same sign as r²SCAN+rVV10.", "zero_point_term_to_add_eV": {"r²SCAN+rVV10": 0.14}}, {"quantity": "largest rise", "definition": "Each method's own largest rise from one state to a later one, between the reactants and the products, among the states that it calculated. In r²SCAN+rVV10 it's from the path's start to the products apart.", "eV": null, "withheld_because": ["The surface after the step isn't the equation's product, since Si64–O83 formed again as it relaxed."]}, {"quantity": "adsorption energy", "definition": "The energy of the path's start less that of the reactants apart. It's negative where the gas binds, before it reacts. Only places near the reacting sites were searched.", "eV": {"r²SCAN+rVV10": -0.99, "CCSD(T) on a cluster": -0.83, "HSE06-D3(BJ)": -0.92, "rev-vdW-DF2": -0.92, "RPBE": -0.42, "ωB97M-V on a cluster": -0.89}, "agreement": "The slab's 3 methods with dispersion agree on the sign, and span 0.07 eV, or 7% of r²SCAN+rVV10's value. RPBE, without dispersion, has the same sign as r²SCAN+rVV10.", "zero_point_term_to_add_eV": {"r²SCAN+rVV10": 0.15}}, {"quantity": "reaction energy", "definition": "The energy of the products apart less that of the reactants apart. It's negative where the step releases energy. The surface after was relaxed from this path's end, and may not be in its lowest form.", "eV": null, "withheld_because": ["The surface after the step isn't the equation's product, since Si64–O83 formed again as it relaxed."]}, {"quantity": "reaction energy to the lowest product found", "definition": "The same equation's energy, to the lowest product of a separate search over sites and conformers, which a learned potential proposed and DFT relaxed. No path to that product was calculated. This case's series take this value. Its route or site: by a relay. In it O62 is bonded to H130 and Si48; Si64 is bonded to F127, O83, O71 and O120; F127 is bonded to Si64; H130 is bonded to O62.", "eV": {"r²SCAN+rVV10": -1.14, "HSE06-D3(BJ)": -1.0, "rev-vdW-DF2": -1.07, "RPBE": -0.88}, "agreement": "The slab's 3 methods with dispersion agree on the sign, and span 0.14 eV, or 12% of r²SCAN+rVV10's value. RPBE, without dispersion, has the same sign as r²SCAN+rVV10."}], "notes": ["Where two minima follow each other on the path, the saddle between them wasn't located. They can differ in conformation or in bonding.", "No rate is given, since the barrier or the vibrations that were calculated don't support one."], "states": {"about": "All of these are r²SCAN+rVV10's, unless a key names another method. An atom's number is its place in the cell, and a bonded neighbour is any atom within about 1.3 times the sum of the covalent radii, which at a saddle can be a mere contact. Energies count from the surface before the step, with any arriving gas far away. An imaginary wavenumber is from DFT's curvature along a direction that the optimiser's model gave, so its size is roughly a lower limit. Stiff vibrations are the harmonic ones above 1300 cm⁻¹, of the atoms around the reacting bonds alone. A slab's gap and edges are those of the whole thin slab at its k-points, surface states and underside included, so they aren't the material's own. Where a molecule has no bound empty level, its LUMO is a state of its box. The dipole is the whole cell's, and is positive where its positive end is on top. Bader's charges are from VASP's smooth valence density, in basins that critic2 found, and in tests lay up to 0.23 e from those of our DFT code (about 6% of Si's, and 10% of H's). ", "in_order": [{"state": "the surface before the step", "is": "a minimum", "lengths_Å": {"Si64–O83": 1.61}, "bonded_neighbours_Å": {"Si64": "O71 1.60, O120 1.61, O83 1.61, O62 1.62", "O83": "Si64 1.61, Si90 1.61"}, "bader_charges_e": {"Si64": 3.24, "O83": -1.61}, "gap_eV": {"r²SCAN+rVV10": 6.52, "HSE06-D3(BJ)": 7.71}, "band_edges_from_the_vacuum_eV": {"r²SCAN+rVV10": {"highest_filled": -8.78, "lowest_empty": -2.26}, "HSE06-D3(BJ)": {"highest_filled": -9.71, "lowest_empty": -2.0}}, "dipole_e_Å": -0.36, "angles_deg": {"Si64–O83–Si90": 118}}, {"state": "the first arriving gas", "is": "a molecule of HF", "lengths_Å": {"F127–H128": 0.92}, "stiff_vibrations_per_cm": [4055], "bonded_neighbours_Å": {"F127": "H128 0.92", "H128": "F127 0.92"}, "bader_charges_e": {"F127": -0.77, "H128": 0.77}, "homo_lumo_gap_eV": {"r²SCAN+rVV10": 9.72, "HSE06-D3(BJ)": 10.73}}, {"state": "the second arriving gas", "is": "a molecule of NH₃", "lengths_Å": {"N129–H130": 1.01}, "stiff_vibrations_per_cm": [1663, 1665, 3449, 3570, 3574], "bonded_neighbours_Å": {"N129": "H131 1.01, H130 1.01, H132 1.01", "H130": "N129 1.01"}, "bader_charges_e": {"N129": -1.23, "H130": 0.41}, "homo_lumo_gap_eV": {"r²SCAN+rVV10": 6.21, "HSE06-D3(BJ)": 6.75}}, {"state": "the path's start", "is": "a minimum", "energy_eV": -0.99, "lengths_Å": {"Si64–F127": 2.86, "N129–H128": 1.56, "O83–H130": 2.57, "F127–H128": 0.99, "N129–H130": 1.02, "Si64–O83": 1.61}, "stiff_vibrations_per_cm": [1651, 1655, 2706, 3448, 3563, 3574], "bonded_neighbours_Å": {"Si64": "O71 1.60, O120 1.61, O83 1.61, O62 1.64", "O83": "Si90 1.61, Si64 1.61", "F127": "H128 0.99", "H128": "F127 0.99", "N129": "H131 1.01, H132 1.01, H130 1.02", "H130": "N129 1.02"}, "bader_charges_e": {"Si64": 3.25, "O83": -1.62, "F127": -0.82, "H128": 0.73, "N129": -1.27, "H130": 0.47, "sum over the atoms from the gas": 0.01}, "gap_eV": {"r²SCAN+rVV10": 5.76, "HSE06-D3(BJ)": 6.87}, "dipole_e_Å": -0.22}, {"state": "the saddle", "is": "a saddle", "energy_eV": -0.87, "lengths_Å": {"Si64–F127": 2.11, "N129–H128": 1.29, "O83–H130": 2.42, "F127–H128": 1.14, "N129–H130": 1.02, "Si64–O83": 1.63}, "angles_deg": {"H128–F127–Si64": 109, "O83–Si64–F127": 80, "F127–H128–N129": 176, "H130–N129–H128": 106, "N129–H130–O83": 105, "Si64–O83–H130": 116}, "stiff_vibrations_per_cm": [1339, 1445, 1496, 1655, 1666, 3430, 3537, 3572], "bonded_neighbours_Å": {"Si64": "O71 1.62, O120 1.62, O83 1.63, O62 1.69, F127 2.11", "O83": "Si90 1.61, Si64 1.63", "F127": "H128 1.14, Si64 2.11", "H128": "F127 1.14, N129 1.29", "N129": "H131 1.01, H132 1.01, H130 1.02, H128 1.29", "H130": "N129 1.02"}, "bader_charges_e": {"Si64": 3.26, "O83": -1.62, "F127": -0.8, "H128": 0.66, "N129": -1.27, "H130": 0.52}, "gap_eV": {"r²SCAN+rVV10": 6.18, "HSE06-D3(BJ)": 7.33}, "dipole_e_Å": 0.29}, {"state": "intermediate 1", "is": "a minimum", "energy_eV": -0.95, "lengths_Å": {"Si64–F127": 1.8, "N129–H128": 1.09, "O83–H130": 2.28, "F127–H128": 1.45, "N129–H130": 1.03, "Si64–O83": 1.65}}, {"state": "the path's end", "is": "no minimum, but the point to which the atoms were dragged", "energy_eV": 0.55, "lengths_Å": {"Si64–F127": 1.62, "N129–H128": 1.01, "O83–H130": 1.0, "F127–H128": 2.44, "N129–H130": 1.86, "Si64–O83": 2.31}}, {"state": "the surface after the step", "is": "a minimum", "lengths_Å": {"Si64–F127": 1.66, "O83–H130": 0.97, "Si64–O83": 1.8}, "stiff_vibrations_per_cm": [3638], "bonded_neighbours_Å": {"Si64": "O71 1.63, O120 1.63, O62 1.74, O83 1.80, F127 1.66", "O83": "H130 0.97, Si90 1.69, Si64 1.80", "F127": "Si64 1.66", "H130": "O83 0.97"}, "bader_charges_e": {"Si64": 3.27, "O83": -1.53, "F127": -0.85, "H130": 0.72}, "gap_eV": {"r²SCAN+rVV10": 6.1, "HSE06-D3(BJ)": 7.28}, "band_edges_from_the_vacuum_eV": {"r²SCAN+rVV10": {"highest_filled": -8.35, "lowest_empty": -2.24}, "HSE06-D3(BJ)": {"highest_filled": -9.26, "lowest_empty": -1.98}}, "dipole_e_Å": -0.32}, {"state": "the leaving gas", "is": "a molecule of NH₃", "lengths_Å": {"N129–H128": 1.01}, "stiff_vibrations_per_cm": [1663, 1665, 3448, 3568, 3573], "bonded_neighbours_Å": {"H128": "N129 1.01", "N129": "H131 1.01, H132 1.01, H128 1.01"}, "bader_charges_e": {"H128": 0.41, "N129": -1.23}, "homo_lumo_gap_eV": {"r²SCAN+rVV10": 6.21, "HSE06-D3(BJ)": 6.75}}]}, "structures": {"about": "Positions in Å of the reacting groups and the atoms that hold them, with the vacuum along +z. The minima and saddles are r²SCAN+rVV10's. The slab is periodic in its plane, so two bonded atoms may be printed a cell apart.", "the path's start": "O62 -1.51 3.42 11.71; Si64 -1.38 3.50 13.34; O71 -0.32 4.66 13.66; O83 -2.85 3.82 13.90; Si90 -4.10 3.03 13.27; O120 -0.87 2.06 13.84; F127 -1.21 3.74 16.19; H128 -1.89 4.45 16.34; N129 -2.96 5.57 16.47; H130 -3.31 5.75 15.53; H131 -2.61 6.44 16.84; H132 -3.75 5.29 17.04", "the saddle": "O62 -1.58 3.40 11.83; Si64 -1.42 3.51 13.51; O71 -0.30 4.67 13.58; O83 -2.97 3.87 13.88; Si90 -4.17 3.04 13.21; O120 -0.91 2.01 13.84; F127 -1.28 3.70 15.61; H128 -2.01 4.50 15.96; N129 -2.86 5.42 16.28; H130 -3.29 5.72 15.40; H131 -2.43 6.23 16.72; H132 -3.59 5.06 16.89", "the surface after the step": "O62 -1.74 3.37 11.97; Si64 -1.39 3.52 13.67; O71 -0.24 4.65 13.45; O83 -3.13 3.98 13.80; Si90 -4.32 3.02 13.09; O120 -0.93 1.97 13.83; F127 -1.47 3.78 15.31; H130 -3.29 4.27 14.72"}, "notes_on_the_results": {"doubts": ["Its highest filled level lies at its back."]}, "run_times": ["search for the lowest product with the learned potential PET-MAD and D3(BJ), 2 runs (128 to 132 atoms): 318 to 446 s each on 16 vCPUs (AMD EPYC, Intel Xeon).", "search for the step's paths with the learned potential PET-MAD and D3(BJ) (132 atoms): 6,261 s on 16 vCPUs (AMD EPYC).", "starts for a second search with the learned potential PET-MAD and D3(BJ) (132 atoms): 461 s on 8 vCPUs (AMD EPYC).", "searches for saddles and their ends with a learned potential, and not DFT (132 atoms): 62 s on one shared H100.", "single points on a second search's paths with the learned potential PET-MAD and D3(BJ) (132 atoms): 178 s on 4 vCPUs (Intel Xeon).", "first guesses at the step's saddles with the learned potential PET-MAD and D3(BJ) (128 atoms): 395 s on 16 vCPUs (AMD EPYC).", "relaxations with a learned potential, and not DFT (128 atoms): 36 s on one shared H100.", "checks of the proposed structures with the learned potential PET-MAD and D3(BJ) (128 atoms): 19 s on 8 vCPUs (Intel Xeon).", "search for adsorbed complexes with the learned potential PET-MAD and D3(BJ), 2 runs (132 atoms): 683 to 784 s each on 16 vCPUs (AMD EPYC, Intel Xeon).", "single points of a molecule or a capped cluster in HSE06-D3(BJ), ωB97M-V, r²SCAN+rVV10, in a triple-zeta basis, in PySCF, 7 runs (2 to 18 atoms): 9 to 120 s each on 8 vCPUs (AMD EPYC).", "CCSD(T) of a molecule or a capped cluster in a triple-zeta basis, with MP2 in a quadruple-zeta one, in PySCF, 4 runs (2 to 12 atoms): 6 to 114 s each on 8 vCPUs (AMD EPYC).", "CCSD(T) of a molecule or a capped cluster in a triple-zeta basis, with MP2 in a quadruple-zeta one, in PySCF, 3 runs (14 to 18 atoms): 213 to 475 s each on 16 vCPUs (AMD EPYC)."]}